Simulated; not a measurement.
{"formula": "CaRh2Sn2", "space_group": "P4/nmm", "property": "surface energy and work function", "of": {"face": "(1 0 0)", "termination": "CaRh2Sn2, with CaRh2Sn2 at 2.23 Å beneath it as cut"}, "method": {"name": "r²SCAN on a slab", "program": "dft", "known_error": "In our r²SCAN tests, work functions were 0.2 eV too low on average and up to 0.7 (37 faces of 16 crystals), and five elements' mean surface energies within 21% of measurement; compounds' are untested."}, "notes": ["The surface stress is rough: in our test on one face of a metal, it went from 0.8 to 1.9 N/m with the mesh and the thickness.", "The cut breaks 12.5 Ca–Rh (3.42 to 3.43 Å), 12.5 Ca–Sn (3.38 to 3.55 Å), 8.4 Rh–Sn (2.61 to 2.64 Å), 4.2 Rh–Rh (3.15 Å) and 4.2 Sn–Sn (3.15 Å) bonds per nm², for the two new faces together.", "The slab is bare and stoichiometric. A learned potential (PET-OMat) chose its cut and starting positions, from which r²SCAN relaxed it. A reconstruction may have been missed, and no other thickness was tried.", "The values leave out spin–orbit coupling."], "structure": {"origin_choice": 2, "cell": {"a": 4.451, "c": 10.752}, "sites": [["Ca", "2c", 0.25, 0.25, 0.2426], ["Rh", "2a", 0.75, 0.25, 0], ["Rh", "2c", 0.25, 0.25, 0.6324], ["Sn", "2b", 0.75, 0.25, 0.5], ["Sn", "2c", 0.25, 0.25, 0.8729]], "relaxed_in": "r²SCAN", "starting_structure": "a calculated one from the Alexandria database", "slab": {"atoms": 30, "thickness_A": 13.4, "surface_cell": {"a": 4.45, "b": 10.75, "gamma": 90.0}}}, "values": {"surface_energy_J_per_m2": 1.07, "work_function_eV": 4.04, "tensile_surface_stress_averaged_over_directions_N_per_m": 1.4, "outer_atoms_move_out_from_slab_middle_A": {"Ca": -0.35, "Rh": {"least": -0.44, "greatest": 0.13}, "Sn": {"least": 0.07, "greatest": 0.28}}}, "ground_state": {"method": "r²SCAN", "program": "dft", "energy_above_hull_meV_per_atom": 0, "magnetic_order": "none"}, "run_times": {"this_property": ["The learned potential PET-OMat, first guess at the structure, which DFT may not use (10 atoms): 7 s on 4 vCPUs (AMD EPYC).", "The learned potential PET-OMat, screening and relaxations of candidate slabs, 3 runs (at most 112 atoms): from 31 s (1 face) to 7.0 min (13 faces) on 16 vCPUs (AMD EPYC), summing to 9.2 min.", "r²SCAN relaxation in a fixed cell, 6 runs (cell with vacuum): from 10 s (10 atoms, 81 k-points, 4 steps) to 2.0 min (30 atoms, 36 k-points, 5 steps) on 16 vCPUs, summing to 6.1 min.", "r²SCAN single point (10 atoms, 169 k-points, cell with vacuum): 19 s on 4 vCPUs (AMD EPYC).", "r²SCAN single point, 9 runs: from 14 s (10 atoms, 1,183 k-points) to 54 s (30 atoms, 65 k-points, cell with vacuum) on 16 vCPUs, summing to 4.8 min.", "Together these used 5.4 vCPU-hours.", "These runs were for 6 cuts of its faces together."]}}